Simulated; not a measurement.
{"formula": "RhSF", "space_group": "P3m1", "property": "band gap under pressure", "method": {"name": "r²SCAN+rVV10, from cells of slightly less and more volume with the shape and atoms relaxed, at 0 K", "program": "dft", "known_error": "In our tests of r²SCAN on nine mostly stiff crystals without moments, the gap's dE/d ln V was on average 1.0 eV from the measured one and its dE/dP 7 meV per GPa, though a soft crystal's error per GPa can be many times that."}, "notes": ["Its molecules, chains or layers are only weakly bound to one another, so the modulus, and any slope per GPa, is rough.", "The remaining notes are on the crystal's structure and ground state.", "In our tests on compounds of Rh, Ir, Pd, Pt or Au with oxygen or a halogen, the gap in r²SCAN+rVV10 was typically 30 to 50% narrower than HSE06's, which may itself be too wide."], "caution": "Some of these results are doubtful; see the notes after them.", "structure": {"cell": {"a": 3.276, "c": 4.817}, "sites": [["Rh", "1a", 0, 0, 0], ["S", "1b", "1/3", "2/3", 0.2467], ["F", "1c", "2/3", "1/3", 0.7524]], "relaxed_in": "r²SCAN+rVV10", "starting_structure": "a guess, made by putting other elements into another crystal's structure, and relaxing or resizing it with learned potentials"}, "values": {"gap_slope_with_pressure_meV_per_GPa": -66.0, "gap_slope_with_log_volume_eV": 2.84, "least_direct_gap_slope_with_log_volume_eV": 0.83, "hydrostatic_bulk_modulus_GPa": 43.0}, "ground_state": {"method": "r²SCAN+rVV10", "program": "dft", "energy_above_hull_meV_per_atom": 0, "band_gap_eV": 1.17, "magnetic_order": "none"}, "notes_on_the_results": {"notes": ["With 2% less and more volume (steps of 0.02 in ln V), and the shape and atoms relaxed, the pressure changes by +0.96 and −0.76 GPa, which is a bulk modulus of 43.0 GPa. Each 1% of volume changes a by 0.07% and c by 0.86%.", "The r²SCAN+rVV10 gap changes by −58 meV when squeezed and by +55 meV when stretched, so dE/d ln V is 2.84 eV and dE/dP is −66.0 meV per GPa.", "The least direct gap changes by −16 meV when squeezed and by +17 meV when stretched, so its dE/d ln V is 0.83 eV and its dE/dP is −19.3 meV per GPa.", "A slope of under 1 eV in the volume is within the method's error, so even its sign is unsure."]}, "run_times": {"this_property": ["r²SCAN+rVV10 relaxation in a fixed cell, 5 runs (3 atoms, 972 k-points): from 8 s (1 step) to 12 s (4 steps) on 4 vCPUs (AMD EPYC), summing to 50 s.", "r²SCAN+rVV10 single point with band energies, 3 runs (3 atoms, 240 k-points, bands at 71 k-points): 5 to 6 s each on 4 vCPUs (AMD EPYC), summing to 17 s.", "Together these used 4.5 vCPU-minutes."]}}